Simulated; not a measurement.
{"formula": "Ca2SnO4", "space_group": "Imma", "property": "point defect", "of": {"defect": "Ca vacancy", "site": ["Ca", "4e", 0, 0.25, 0.6114]}, "method": {"name": "r²SCAN supercell at one k-point, searched from several starting structures in PBEsol, corrected for its size, and set against HSE06's band edges", "program": "VASP 6.6.1, with our DFT code for the band edges and the permittivity, and pydefect 0.10.1 for the correction", "known_error": "This sort of defect wasn't checked systematically, but donors' levels deeper than 0.1 eV were 0.4 eV from measured ones on average, and anion vacancies' 0.6 eV, and localised holes were up to 0.8 eV too deep; formation energies were 0.5 eV off for Schottky and Frenkel pairs, nearly all in halides, and a like calculation of neutral oxygen vacancies was 0.8 eV off."}, "notes": ["At a charge of 0 or above, the vacancy's holes can bond the anions around it in many ways. So further starting structures brought those anions together, or moved one towards the empty site. The most promising new structures, if any, were also relaxed in r²SCAN, and count where it finds them clearly lower. A still lower one isn't ruled out.", "The remaining notes are on the crystal's structure and ground state.", "The gap in r²SCAN is typically 20 to 30% too narrow, by our tests."], "caution": "Some of these results are doubtful; see the notes after them.", "values": {"host_band_gap_eV": 3.74, "stable_charges": null, "transition_levels": [{"charges": "+4/+3", "above_valence_band_eV": null, "below_conduction_band_eV": null}, {"charges": "+3/+2", "above_valence_band_eV": null, "below_conduction_band_eV": null}, {"charges": "+2/+1", "above_valence_band_eV": 0.95, "below_conduction_band_eV": 2.78}, {"charges": "+1/0", "above_valence_band_eV": null, "below_conduction_band_eV": null}, {"charges": "0/-1", "above_valence_band_eV": null, "below_conduction_band_eV": null}, {"charges": "-1/-2", "above_valence_band_eV": 2.1, "below_conduction_band_eV": 1.63, "kind": "hole localised at the defect"}], "formation_energy_with_fermi_level_at_valence_band_top_eV": {"+4": 1.96, "+3": null, "+2": 2.33, "+1": 3.28, "0": null, "-1": 5.2, "-2": 7.3}, "formation_energy_with_fermi_level_in_mid_gap_eV": 3.33, "growth_for_these_energies": {"favours_the_defect": "most", "chemical_potentials_from_elements_at_0_K_eV": {"Ca": -5.34}, "in_equilibrium_with": ["the phases into which the crystal would decompose, in its place", "O₂ gas at 1000 K and 1 bar", "solid CaO from the Materials Project"]}, "opposite_growth": {"chemical_potentials_from_elements_at_0_K_eV": {"Ca": -3.41}, "in_equilibrium_with": ["the phases into which the crystal would decompose, in its place", "elemental Sn", "solid CaO from the Materials Project", "solid CaSnO₃ from the Materials Project"], "adds_to_formation_energy_eV": 1.93}, "unpaired_electrons": {"+4": 0, "+2": 0, "+1": 1, "0": 0, "-1": 1, "-2": 0}, "capture_of_a_carrier": {"charge_before": -1, "captures": "electron", "zero_phonon_line_eV": 1.63, "relaxation_energy_eV": 1.08, "mean_phonon_energy_meV": 54, "huang_rhys_factor": 19.8, "classical_barrier_to_nonradiative_capture_eV": 0.07, "emission_peak_if_radiative_eV": null, "emission_width_at_300_K_eV": null}}, "structure": {"cell": {"a": 6.474, "b": 6.645, "c": 9.523}, "sites": [["Ca", "4a", 0, 0, 0], ["Ca", "4e", 0, 0.25, 0.6114], ["Sn", "4c", 0.25, 0.25, 0.25], ["O", "8h", 0, 0.0373, 0.2486], ["O", "8i", 0.24, 0.25, 0.0364]], "relaxed_in": "r²SCAN", "starting_structure": "a guess, made by putting other elements into another crystal's structure, and relaxing or resizing it with learned potentials"}, "ground_state": {"method": "r²SCAN", "program": "our DFT code", "energy_above_hull_meV_per_atom": 77, "magnetic_order": "none"}, "notes_on_the_results": {"notes": ["Charges from +4 to −2 were calculated, in a supercell of 70 atoms whose images lie 9.5 Å apart. There, at one mean-value k-point, away from Γ, VASP relaxed 36 defect structures with PBEsol, and then, with r²SCAN, the best at each charge that the defect held. A relaxation stops, often at its first step in the second functional, once it is predicted to gain under 4 meV more in the first or 8 meV in the second, and that gain is counted. One that runs out of steps may have up to 50 meV left. The size correction (after Kumagai and Oba) uses a static permittivity of 8.2 to 10.6 by axis. Of two sites it is on the one that is lowest at a charge of −2, by 0.06 eV in PBEsol. Its other charges were started only there, and on another site its levels may differ.", "Aligned by the mean electrostatic potential, HSE06's valence-band top lies 0.78 eV below r²SCAN's, and its conduction-band bottom 0.26 eV above r²SCAN's, whose gap is 2.69 eV with the supercell's settings. These values leave out spin–orbit coupling, which hardly changes the ground state's gap. Unless it is said below, a deep level stays put while those edges move, so its depth changes by that edge's shift.", "The level (+3/+2) isn't settled: at a charge of +3, no state was found that holds its electron, but with a calculated band mass of 0.38 free-electron masses that would be bound too tightly for a hydrogen-like model. Whatever that state's energy, the charges +4 and +2 cross 0.19 eV above the valence-band top and 3.55 eV below the conduction-band bottom. The charge of +2 may not be stable at all, since the state at a charge of +3 may lie lower. The charges' crossing (+1/−2) lies 1.34 eV above the valence-band top. At the level (−1/−2) the hole is localised on a single O (one with 2 Ca and 1 Sn neighbours). Its energy is taken from the orbital that it empties, in the distorted cell with that orbital filled, since r²SCAN would spread it out, and moves with the valence-band top from r²SCAN to HSE06.", "At a charge of −2, its 4 nearest O (at first 2.19 to 2.33 Å away) move about 0.1 Å outwards. At a charge of +1, with one unpaired electron and 69% of the atoms' spin on one O, one O atom nearby moves 2.2 Å, into the empty site, and then has 1 O at 1.36 Å. At a charge of +2, one O atom nearby moves 3.4 Å, into the empty site, and then has 2 O at 1.48 Å. At a charge of +4, one O atom nearby moves 2.4 Å, into the empty site, and then has 2 O at 1.41 to 1.48 Å, while one other O atom moves 2.2 Å towards the site, and 4 atoms have between them formed 3 O–O bonds of 1.41 to 1.48 Å. At a charge of −1 the defect has the localised hole. 82% of its orbital is on one O. The O's bond to Sn, of 1.97 Å, lengthens by 0.11 Å, and its 2 bonds to Ca, of 2.23 Å, lengthen by 0.10 Å.", "At a charge of 0 it or the atoms near it can rearrange, but the best such structure that was found misses being stable by 0.66 eV where it comes nearest: one O atom nearby moves 1.0 Å, and then has 1 O at 1.52 Å, while one other O atom moves 0.9 Å.", "These energies put the crystal 51 meV per atom above its competing phases of other formulas, so it is taken as level with them, which narrows the chemical potentials' range or fixes them.", "At a charge of −1 the defect can capture an electron from the conduction-band bottom, which frees 1.63 eV. The atoms then move, by 2.1 amu^½ Å in mass-weighted distance, and give 1.08 eV to phonons, so the emission peaks at 0.55 eV. Of that relaxation, 0.37 eV is the correction for the cell's size, mostly for the ions' polarisation beyond it. The motion and its forces are only those within the cell. By the forces that set off that motion, the phonons' mean energy is 54 meV, and so the Huang–Rhys factor is 20. That makes the band 0.57 eV wide at half its height in the cold, and 0.64 eV at 300 K. The two states' parabolas cross 0.07 eV up, which is the classical barrier to capture without light. Any error in HSE06's gap passes into these energies. Stiff modes rule the phonons' mean energy, so the Huang–Rhys factor is a lower bound. By these energies so much of what the capture frees goes to phonons that it would hardly give light, so its peak and width are only for information. In our tests in GaN, this method's emission peaks were 0.15 to 0.9 eV too low.", "These further numbers aren't settled. A state at a charge of +3 isn't counted, since this method can't put a further, loosely held hole on the same footing as the trapped first one. If it is counted, then by r²SCAN's own states, at +4, +3, +2, +1, 0, −1 and −2, without the trapped one, (+4/+3) lies 0.13 eV above the valence-band top, and (+3/+2) lies 0.24 eV above the valence-band top.", "The closed shell at a charge of 0 came out unstable beside a stable open one, from whose structure it wasn't started. So a lower form or spin of it may have been missed, and its energy and levels aren't settled. There is only a bound on the energy at a charge of +3, so the levels on either side aren't settled. With the Fermi level at the valence-band top, Sn on Ca's site and a distant vacancy of Sn together cost 1.0 eV less, so there this vacancy may turn into such a pair. By this method a hole also traps itself in the perfect crystal, by 0.35 eV, so no more than the rest of its depth binds it to the defect.", "These numbers aren't settled, and are only for information. The charges that came out stable are +4, +2, +1, −1 and −2. With the Fermi level at the valence-band top, the formation energy came out at 5.45 eV or less at a charge of +3 and 4.90 eV at 0. A bound isn't a run's energy, but that of the next charge with a weakly bound carrier added. Counted from the valence-band top, the runs put the level (+4/+2) at 0.18 eV and the level (+1/−1) at 0.96 eV.", "O₂ is taken as no richer than at 1000 K and 1 bar, and all else is at 0 K. With the Fermi level less than 0.09 eV below the conduction-band bottom its energy is below zero, so it would form until it had pushed the Fermi level back. No growth is in equilibrium with so unstable a crystal. Its own atoms' chemical potentials are on average 0.05 eV higher than those that are used, and one element's may be many times that, which would shift the formation energies, but not the levels.", "The size correction reaches 1.8 eV, so the energy at a charge of +4 is less sure. Only the nearest neighbours are listed, so longer bonds may be left out. HSE06 often makes so wide a gap too narrow, by a few tenths of an eV or, in the widest, by over 2 eV, so levels may lie further from one edge or both than is given, and one just inside the true gap may be missed. The edges' error also passes into the formation energies of charged states, and of those with a shallow or localised carrier.", "The remaining notes are on the crystal's structure and ground state.", "The crystal lies 77 meV per atom above another structure of this formula, a measured one (COD 1529022) in space group Pbam."]}, "run_times": {"this_property": ["Our DFT code, r²SCAN single point (14 atoms, 48 k-points): 10 s on 4 vCPUs (AMD EPYC).", "Our DFT code, HSE06 single point with band energies (14 atoms, 48 k-points, bands at 2 k-points): 51 s on 16 vCPUs (AMD EPYC).", "Our DFT code, r²SCAN single point with band energies (14 atoms, 5×5×5 k-mesh, bands at 4 k-points): 15 s on 4 vCPUs (AMD EPYC).", "Our DFT code, r²SCAN DFPT Γ-point phonons, permittivity and Born charges with their ground state (14 atoms, 48 k-points, further k-points of its own for the field's response): 21 s on 16 vCPUs (AMD EPYC).", "pydefect, finite-size charge corrections, 41 runs: 2 to 4 s each on 4 vCPUs (AMD EPYC), summing to 1.7 min.", "Its runs, timed or not, include those on the perfect crystal, and any on an element, but not those behind its hull of competing phases."]}}